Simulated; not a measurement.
{"formula": "FeNi9Pt2", "space_group": "P4/mmm", "property": "Bader charges", "method": {"name": "r²SCAN, with Bader's analysis of the density", "program": "our DFT code", "known_error": "In our tests on over 100 crystals, our DFT code's and VASP's mean charges of an element differed by 0.01 e in the median, and by about 0.3 e at most, in perchlorates, where our DFT code's match a calculation with all the electrons."}, "notes": ["Sites are numbered by element in the order of the structure's list, and are given only where an element's atoms differ by 0.05 e or more.", "A Bader charge is not an oxidation state: in a salt it's usually smaller, and in an alloy it also counts how the atoms share the space.", "Our own script averages the atoms' charges, and gives any maximum of the density on a bond between two like atoms of a non-metal or metalloid to those atoms.", "Electrons between the atoms, as in an electride, count as an atom's unless the density has a maximum there.", "The values leave out spin–orbit coupling.", "The remaining notes are on the crystal's structure and ground state.", "r²SCAN puts the magnetic metals Cr, Fe and Co too low in energy beside many of their compounds, so one that has been made can seem unstable, most of all where that element is among its competing phases.", "r²SCAN can give a metal moments that are too large, or that the real one lacks, and can choose the wrong order."], "values": {"mean_charges_e": {"Fe": 0.52, "Ni": 0.1, "Pt": -0.69}, "charges_of_unlike_sites_e": {"Ni1": -0.13, "Ni2": 0.25, "Ni3": 0.22, "Ni4": 0.01}, "mean_basin_volumes_Å3": {"Fe": 10.2, "Ni": 10.6, "Pt": 16.6}}, "structure": {"cell": {"a": 3.593, "c": 10.73}, "sites": [["Fe", "1a", 0, 0, 0], ["Ni", "1c", 0.5, 0.5, 0], ["Ni", "2e", 0, 0.5, 0.5], ["Ni", "2h", 0.5, 0.5, 0.3268], ["Ni", "4i", 0, 0.5, 0.1578], ["Pt", "2g", 0, 0, 0.3314]], "relaxed_in": "r²SCAN", "starting_structure": "a calculated one from the Alexandria database"}, "ground_state": {"method": "r²SCAN", "program": "our DFT code", "energy_above_hull_meV_per_atom": 12, "magnetic_order": "ferromagnetic"}, "run_times": {"this_property": ["Our DFT code, r²SCAN single point with Bader charges (12 atoms, 600 k-points, spin-polarised): 39 s on 16 vCPUs (AMD EPYC)."]}}